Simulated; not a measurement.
{"formula": "Pd8Au3", "space_group": "C2/m", "property": "relaxed structure and formation energy", "method": {"name": "r²SCAN", "program": "dft", "known_error": "On alloys and other crystals with few anions or none in our tests, it missed measured formation enthalpies by 0.05 eV per atom and volumes by 1.5% on average. Its competing phases and elements may have used any of our builds. Put on one zero, their energies agreed within 0.13 meV per atom in nine of ten, but about one magnetic run in fifty ended in another state."}, "notes": ["A learned potential took the relaxation's first steps, and DFT finished it. No distortion of lower symmetry was looked for, except any that an order of spins or orbitals brings, so the crystal may be unstable against one.", "The values with spin–orbit coupling rest on a further run, with no atom moved and the spins started along c. All the others leave it out.", "The hull is built from a list of measured and predicted phases of these elements, in the same method. Most of those were relaxed by a learned potential and then loosely by DFT, which in a few left the potential's cell as it was.", "In our tests the cohesive energies of 22 transition metals missed by 0.4 eV per atom on average, and a compound carries its elements' errors in proportion.", "The states at the Fermi level are averaged over about 0.1 eV.", "A label such as Pd1 counts that element's sites, in the structure's order.", "The formation energy is relative to fcc Pd (ferromagnetic in r²SCAN, unlike the real metal; the moments lower that metal by about 10 meV per Pd atom) and fcc Au.", "Our list of phases has no other structure of this formula, so none was compared."], "caution": "Some of these results are doubtful; see the notes after them.", "structure": {"cell": {"a": 8.882, "b": 3.953, "c": 10.154, "beta": 105.34}, "sites": [["Pd", "4i", 0.1812, 0, 0.2716], ["Pd", "4i", 0.2722, 0, 0.9092], ["Pd", "4i", 0.3629, 0, 0.5463], ["Pd", "4i", 0.4548, 0, 0.1814], ["Au", "2a", 0, 0, 0], ["Au", "4i", 0.0922, 0, 0.6377]], "relaxed_in": "r²SCAN", "before_relaxation": {"source": "a calculated one from the Alexandria database", "space_group": "C2/m", "cell": {"a": 8.996, "b": 3.987, "c": 10.217, "beta": 105}, "sites": [["Pd", "4i", 0.1819, 0, 0.2714], ["Pd", "4i", 0.2722, 0, 0.9095], ["Pd", "4i", 0.3625, 0, 0.5468], ["Pd", "4i", 0.455, 0, 0.1814], ["Au", "2a", 0, 0, 0], ["Au", "4i", 0.0916, 0, 0.6376]]}}, "values": {"formation_energy_eV_per_atom": -0.058, "energy_above_hull_meV_per_atom": 2, "cohesive_energy_eV_per_atom": 3.97, "band_gap_eV": 0.0, "states_at_fermi_level_per_eV_per_atom": 1.19, "unenhanced_sommerfeld_coefficient_mJ_per_K2_per_mol_of_atoms": 2.8, "density_g_per_cm3": 13.93, "volume_Å3_per_atom": 15.63, "magnetic_order": "ferromagnetic", "kind_of_order_is_decided_in_this_method": false, "net_moment_μB_per_formula_unit": 1.88, "formation_energy_with_spin_orbit_eV_per_atom": -0.067, "band_gap_with_spin_orbit_eV": 0.0, "states_at_fermi_level_with_spin_orbit_per_eV_per_atom": 1.25, "dimensions_of_bonding": 3, "is_polar": false, "nearest_neighbours_Å": {"Pd–Au": 2.8, "Pd–Pd": 2.8}, "neighbours": {"Pd1": "8 Pd (6 at 2.80, 1 at 2.81 and 1 at 2.83 Å) and 4 Au (3 at 2.80 and 1 at 2.82 Å) [cuboctahedron]", "Pd2": "4 Au (3 at 2.80 and 1 at 2.81 Å) and 8 Pd (6 at 2.80 and 2 at 2.81 Å) [cuboctahedron]", "Pd3": "7 Pd (4 at 2.80, 1 at 2.81 and 2 at 2.83 Å) and 5 Au (1 at 2.80, 2 at 2.81 and 2 at 2.82 Å) [cuboctahedron]", "Pd4": "8 Pd (4 at 2.80 and 4 at 2.81 Å) and 4 Au at 2.80 Å [cuboctahedron]", "Au1": "12 Pd (10 at 2.80 and 2 at 2.81 Å) [cuboctahedron]", "Au2": "11 Pd (6 at 2.80, 2 at 2.81 and 3 at 2.82 Å) and 1 Au at 2.84 Å [cuboctahedron]"}, "lowest_mixture_of_other_formulas": [{"formula": "Pd3Au", "space_group": "Pm-3m", "share_of_atoms": 0.909, "formation_energy_eV_per_atom": -0.055, "structure_is_from": "the Materials Project"}, {"formula": "PdAu", "space_group": "I4_1/amd", "share_of_atoms": 0.091, "formation_energy_eV_per_atom": -0.111, "structure_is_from": "our own calculations"}], "energy_above_that_mixture_meV_per_atom": 2}, "notes_on_the_results": {"notes": ["The relaxed crystal is itself among the listed phases, one from Alexandria.", "The magnetic order is undecided, since the lowest states are too close to rank with confidence. DFT often gives a metal weak moments that the real one lacks, so this one's may not be real."]}, "run_times": {"relaxation_and_ground_state": ["The learned potential PET-MAD, first guess at the structure, which DFT may not use (11 atoms): 15 s on 4 vCPUs (Intel Xeon).", "r²SCAN single point, 13 runs (11 atoms): from 18 s to 5.2 min (both of those: 200 k-points, spin-polarised, light settings) on 4 vCPUs, summing to 13 min.", "r²SCAN relaxation, 2 runs (11 atoms, 5 steps): 47 s (540 k-points) and 1.9 min (240 k-points, spin-polarised) on 4 vCPUs (Intel Xeon 6975P-C).", "r²SCAN single point with band energies (11 atoms, 540 k-points, bands at 346 k-points, spin-polarised): 2.4 min on 4 vCPUs (Intel Xeon 6975P-C).", "r²SCAN single point with density of states (11 atoms, 120 k-points, 960-point k-mesh for the density of states, spin-polarised): 91 s on 4 vCPUs (Intel Xeon 6975P-C).", "r²SCAN+SOC single point with density of states (11 atoms, 120 k-points, 960-point k-mesh for the density of states): 86 s on 16 vCPUs (AMD EPYC).", "Together these used 1.7 vCPU-hours."]}}